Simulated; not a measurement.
{"material": "amorphous Mg₀.₆Hf₀.₄O₁.₄ on InGaAs₂", "family": "amorphous insulators on silicon, germanium and other cubic channels", "design": {"channel": "InGaAs2", "host": "Mg", "guest": "Hf", "share": 0.4, "nitrogen": 0}, "what": "one cell of amorphous Mg₀.₆Hf₀.₄O₁.₄", "formula": "Hf19Mg28O66", "method": "Quenched from the melt with the learned potential PET-MAD, which also gave the vibrations, and relaxed with its cell in r²SCAN (our DFT code). The gap with vibrations is from one snapshot, so its difference from the gap at rest is noisy. A gap is at Γ. It passes over one filled level for every 20 anions, and up to as many empty ones that are spread over fewer than ten atoms. The optical permittivity is from r²SCAN in VASP.", "check_against_measurements": {"summary": "This method failed its check, against internal photoemission from one group on 12 channels and photoemission from seven groups on silicon. Between channels, a change in the insulator's conduction edge over the channel's valence edge was 0.68 eV off (root mean square), where 0.5 was allowed and predicting no change gives 0.70. A change of insulator was 0.69 eV off for electrons, against 0.64, and 0.87 for holes, against 0.92. Without silica, both were about twice as far off as predicting no change. Against internal photoemission, the conduction edges of insulators other than silica lay 0.5 eV too low on silicon, on average, and 0.5 eV too high on germanium. Barriers for holes were 0.7 eV too high on average, and Al₂O₃'s and HfO₂'s on silicon 0.9 to 2.3 eV too high. Nine of the alloy channels weren't compared, SiGe among them. The channel's gap, which the barrier for electrons subtracts, is unchecked, as are the density, the permittivity and the bonds.", "properties": {}}, "caveats": ["By our own rule, a cell is partly crystallised if its cations' strongest Bragg peak is over half a perfect crystal's. Glassy ones have 0.15 to 0.4 of it, and some lie between.", "The hybrid's gaps of these glasses can miss those of real films by about 2 eV either way. Silica's is 9.9 eV against a measured 8.9 (Afanas'ev and Stesmans, 2000)."], "quench_ps": 14.4, "partly_crystallised": false, "density_g_cm3": 6.096, "optical_permittivity_zz": 3.383, "gap_ev": {"r2scan": 4.32, "hse06": 5.305, "dielectric_dependent_pbe0": 6.466, "dielectric_dependent_pbe0_with_vibrations": 6.249}, "cations": {"Hf": {"anions_around": 6.053, "median_bond_angstrom": 2.09}, "Mg": {"anions_around": 4.714, "median_bond_angstrom": 2.01}}, "largest_force_left_ev_angstrom": 0.024, "structure_from_learned_potential": {"lattice_angstrom": [[11.154, 0.0, 0.0], [0.0, 11.154, 0.0], [0.0, 0.0, 11.154]], "sites_fractional": [["Mg", 0.3204, 0.4437, 0.9295], ["Hf", 0.6426, 0.7572, 0.7044], ["Hf", 0.3243, 0.1481, 0.2276], ["Hf", 0.8263, 0.4174, 0.0924], ["Mg", 0.1101, 0.0529, 0.7683], ["O", 0.6573, 0.6589, 0.3143], ["O", 0.4172, 0.5799, 0.894], ["O", 0.3239, 0.5333, 0.5613], ["Mg", 0.2137, 0.6308, 0.1599], ["Mg", 0.1915, 0.307, 0.7538], ["O", 0.5957, 0.495, 0.5355], ["O", 0.6241, 0.0507, 0.0728], ["Hf", 0.7792, 0.7811, 0.3757], ["O", 0.4411, 0.2536, 0.5863], ["O", 0.0146, 0.652, 0.8883], ["O", 0.0094, 0.7126, 0.6207], ["O", 0.6823, 0.9249, 0.7533], ["O", 0.8148, 0.0888, 0.8664], ["O", 0.8364, 0.406, 0.5515], ["Hf", 0.1462, 0.7806, 0.8939], ["O", 0.4536, 0.8872, 0.8671], ["Mg", 0.5849, 0.2264, 0.3074], ["Hf", 0.4166, 0.4421, 0.2116], ["Hf", 0.5875, 0.4978, 0.9487], ["O", 0.1757, 0.2807, 0.5777], ["O", 0.9561, 0.2784, 0.144], ["Mg", 0.0592, 0.8613, 0.5467], ["O", 0.4913, 0.0747, 0.3195], ["O", 0.0425, 0.4704, 0.6697], ["Hf", 0.4826, 0.2841, 0.7687], ["O", 0.4049, 0.9719, 0.5752], ["Mg", 0.6052, 0.9867, 0.9061], ["Mg", 0.6962, 0.732, 0.0378], ["O", 0.2805, 0.1489, 0.7646], ["O", 0.6824, 0.3447, 0.0307], ["O", 0.4594, 0.2584, 0.1751], ["O", 0.022, 0.2477, 0.4117], ["Mg", 0.2941, 0.7467, 0.3701], ["O", 0.5218, 0.5624, 0.1071], ["Mg", 0.552, 0.2129, 0.0273], ["O", 0.8513, 0.6254, 0.4351], ["Mg", 0.6944, 0.4179, 0.6556], ["O", 0.468, 0.7241, 0.6725], ["Mg", 0.8911, 0.2811, 0.3079], ["Mg", 0.9815, 0.5868, 0.3111], ["O", 0.0953, 0.521, 0.4344], ["O", 0.6661, 0.2531, 0.7146], ["O", 0.0053, 0.8941, 0.8077], ["O", 0.5093, 0.132, 0.8675], ["Mg", 0.5069, 0.6978, 0.2403], ["Mg", 0.4149, 0.5538, 0.7156], ["O", 0.357, 0.6113, 0.2731], ["O", 0.8749, 0.1357, 0.5804], ["O", 0.5726, 0.4039, 0.3203], ["O", 0.3585, 0.0354, 0.0931], ["O", 0.9328, 0.3879, 0.9486], ["Hf", 0.0233, 0.8722, 0.2287], ["Mg", 0.0997, 0.0854, 0.4171], ["O", 0.0242, 0.226, 0.7478], ["O", 0.2328, 0.6888, 0.7542], ["O", 0.0327, 0.5398, 0.1394], ["O", 0.6938, 0.9336, 0.3189], ["O", 0.1204, 0.0205, 0.2547], ["O", 0.268, 0.7336, 0.0202], ["O", 0.823, 0.8096, 0.9544], ["Mg", 0.9343, 0.2204, 0.8936], ["Mg", 0.1769, 0.3592, 0.4187], ["O", 0.6106, 0.6886, 0.8873], ["Hf", 0.1039, 0.3811, 0.0758], ["Mg", 0.3525, 0.0396, 0.9007], ["Hf", 0.3027, 0.1373, 0.5774], ["O", 0.3325, 0.3686, 0.3502], ["O", 0.469, 0.3532, 0.9527], ["O", 0.6545, 0.0584, 0.5348], ["O", 0.2273, 0.7752, 0.5318], ["O", 0.1371, 0.0186, 0.5829], ["O", 0.9355, 0.9096, 0.408], ["Hf", 0.7034, 0.5066, 0.3959], ["Mg", 0.7483, 0.0467, 0.1894], ["Hf", 0.7374, 0.0963, 0.6904], ["Mg", 0.023, 0.4877, 0.8397], ["O", 0.7826, 0.6465, 0.7026], ["O", 0.2672, 0.4668, 0.1022], ["O", 0.7563, 0.1749, 0.3095], ["Mg", 0.9114, 0.7446, 0.776], ["O", 0.7728, 0.5749, 0.0337], ["O", 0.8837, 0.7445, 0.2218], ["O", 0.136, 0.743, 0.2804], ["O", 0.2666, 0.1366, 0.401], ["O", 0.5469, 0.803, 0.1015], ["O", 0.5749, 0.4547, 0.7723], ["Hf", 0.5397, 0.9474, 0.4448], ["Hf", 0.9818, 0.2923, 0.5877], ["Hf", 0.4434, 0.7411, 0.9652], ["Mg", 0.5028, 0.9595, 0.1723], ["O", 0.2351, 0.9207, 0.8128], ["O", 0.833, 0.4419, 0.2758], ["O", 0.0486, 0.0955, 0.9525], ["O", 0.1554, 0.3923, 0.9069], ["O", 0.3408, 0.3956, 0.7592], ["O", 0.444, 0.8369, 0.3357], ["Hf", 0.9166, 0.9619, 0.9547], ["Hf", 0.328, 0.8351, 0.6761], ["O", 0.0468, 0.8345, 0.0479], ["O", 0.9064, 0.0047, 0.136], ["Hf", 0.1624, 0.5975, 0.5862], ["Mg", 0.0521, 0.123, 0.1276], ["Mg", 0.8011, 0.0547, 0.4343], ["Mg", 0.4382, 0.4146, 0.4903], ["Mg", 0.9036, 0.5724, 0.5903], ["Mg", 0.9318, 0.6797, 0.0471], ["O", 0.6627, 0.8099, 0.5231], ["O", 0.1892, 0.2394, 0.1491]]}, "structure_after_r2scan": {"lattice_angstrom": [[11.279, 0.126, 0.009], [0.126, 11.083, 0.034], [0.009, 0.034, 11.175]], "sites_fractional": [["Mg", 0.3191, 0.4463, 0.9298], ["Hf", 0.6382, 0.7602, 0.7081], ["Hf", 0.3304, 0.1531, 0.2303], ["Hf", 0.8236, 0.4149, 0.0891], ["Mg", 0.1108, 0.0531, 0.7707], ["O", 0.6583, 0.6638, 0.3114], ["O", 0.4152, 0.5815, 0.8899], ["O", 0.3204, 0.5361, 0.5617], ["Mg", 0.2139, 0.6322, 0.1628], ["Mg", 0.1903, 0.31, 0.7528], ["O", 0.593, 0.468, 0.5156], ["O", 0.6253, 0.0535, 0.0754], ["Hf", 0.7807, 0.7812, 0.3795], ["O", 0.4372, 0.2486, 0.59], ["O", 0.0146, 0.6532, 0.8894], ["O", 0.0061, 0.7121, 0.6184], ["O", 0.6813, 0.9259, 0.7583], ["O", 0.821, 0.092, 0.8653], ["O", 0.8394, 0.4028, 0.5658], ["Hf", 0.1455, 0.779, 0.894], ["O", 0.4536, 0.885, 0.8714], ["Mg", 0.5886, 0.2307, 0.2995], ["Hf", 0.4217, 0.448, 0.2087], ["Hf", 0.5849, 0.4974, 0.9395], ["O", 0.1767, 0.2824, 0.5763], ["O", 0.9587, 0.2787, 0.141], ["Mg", 0.0562, 0.863, 0.5477], ["O", 0.4943, 0.0817, 0.3238], ["O", 0.0454, 0.4709, 0.6703], ["Hf", 0.4782, 0.2809, 0.77], ["O", 0.4036, 0.9696, 0.5753], ["Mg", 0.599, 0.9839, 0.9115], ["Mg", 0.6953, 0.7316, 0.0355], ["O", 0.2783, 0.148, 0.7648], ["O", 0.6832, 0.3465, 0.0212], ["O", 0.4591, 0.2607, 0.1699], ["O", 0.0213, 0.2455, 0.4121], ["Mg", 0.2982, 0.7525, 0.3695], ["O", 0.5173, 0.5726, 0.095], ["Mg", 0.5539, 0.2149, 0.0254], ["O", 0.8454, 0.619, 0.4385], ["Mg", 0.6861, 0.4027, 0.6458], ["O", 0.4659, 0.7247, 0.6707], ["Mg", 0.8947, 0.277, 0.3041], ["Mg", 0.973, 0.5769, 0.3109], ["O", 0.0964, 0.5155, 0.4286], ["O", 0.6579, 0.2449, 0.7177], ["O", 0.0064, 0.8945, 0.8089], ["O", 0.5018, 0.1303, 0.8733], ["Mg", 0.5091, 0.7034, 0.239], ["Mg", 0.4048, 0.5581, 0.716], ["O", 0.3627, 0.6151, 0.2724], ["O", 0.8761, 0.1345, 0.5841], ["O", 0.5901, 0.4105, 0.284], ["O", 0.3587, 0.0358, 0.0997], ["O", 0.9319, 0.3908, 0.9475], ["Hf", 0.0233, 0.8697, 0.2308], ["Mg", 0.1037, 0.0855, 0.4173], ["O", 0.028, 0.2265, 0.7489], ["O", 0.2295, 0.6872, 0.7521], ["O", 0.0385, 0.5428, 0.1417], ["O", 0.6925, 0.9328, 0.3188], ["O", 0.1145, 0.018, 0.2598], ["O", 0.2675, 0.7327, 0.0199], ["O", 0.8222, 0.8138, 0.9587], ["Mg", 0.9391, 0.2212, 0.8946], ["Mg", 0.1814, 0.3492, 0.4106], ["O", 0.6096, 0.6869, 0.887], ["Hf", 0.1055, 0.3838, 0.0783], ["Mg", 0.3498, 0.0365, 0.9037], ["Hf", 0.3007, 0.1355, 0.5797], ["O", 0.3432, 0.3697, 0.3499], ["O", 0.4696, 0.3559, 0.9497], ["O", 0.658, 0.0556, 0.5371], ["O", 0.2239, 0.7756, 0.5296], ["O", 0.1392, 0.0178, 0.5837], ["O", 0.9302, 0.9067, 0.4123], ["Hf", 0.7023, 0.5065, 0.3842], ["Mg", 0.7494, 0.0443, 0.1905], ["Hf", 0.7405, 0.093, 0.6928], ["Mg", 0.0234, 0.4892, 0.8401], ["O", 0.7814, 0.6549, 0.7059], ["O", 0.2695, 0.4663, 0.1032], ["O", 0.7585, 0.1758, 0.3084], ["Mg", 0.9104, 0.7484, 0.7775], ["O", 0.779, 0.5777, 0.0397], ["O", 0.8887, 0.7407, 0.2291], ["O", 0.1443, 0.7484, 0.2806], ["O", 0.2648, 0.1435, 0.4016], ["O", 0.5481, 0.8077, 0.1002], ["O", 0.5706, 0.4555, 0.7629], ["Hf", 0.5411, 0.9491, 0.4484], ["Hf", 0.9841, 0.2903, 0.5879], ["Hf", 0.4417, 0.7382, 0.9706], ["Mg", 0.5067, 0.9621, 0.1773], ["O", 0.2353, 0.9182, 0.8137], ["O", 0.84, 0.442, 0.2747], ["O", 0.0522, 0.0931, 0.955], ["O", 0.1557, 0.3926, 0.9094], ["O", 0.3378, 0.3964, 0.7597], ["O", 0.4468, 0.8425, 0.3359], ["Hf", 0.9183, 0.9631, 0.9578], ["Hf", 0.3222, 0.8319, 0.6733], ["O", 0.0467, 0.8326, 0.0499], ["O", 0.9073, 0.0063, 0.1372], ["Hf", 0.1561, 0.5951, 0.5791], ["Mg", 0.0562, 0.1223, 0.1295], ["Mg", 0.8016, 0.0563, 0.4366], ["Mg", 0.427, 0.4098, 0.4997], ["Mg", 0.897, 0.5721, 0.5965], ["Mg", 0.9329, 0.6808, 0.0501], ["O", 0.66, 0.809, 0.5251], ["O", 0.1884, 0.2428, 0.1599]]}, "run_times": ["r²SCAN and HSE06 on the channel's crystal in our DFT code (8 atoms): 279 s on 16 vCPUs (AMD EPYC).", "melt, quench and vibrations of the glass with PET-MAD, 6 runs (113 atoms): 3,678 to 3,972 s each on 4 vCPUs (AMD EPYC).", "r²SCAN relaxation of the glass in our DFT code, 6 runs (113 atoms): 161 to 482 s each on 16 vCPUs (AMD EPYC, Intel Xeon).", "levels of the glass in our DFT code, once with HSE06 and twice with dielectric-dependent PBE0, 6 runs (113 atoms): 420 to 601 s each on 16 vCPUs (AMD EPYC).", "melt and quench of the insulator on the channel with PET-MAD, 10 runs (256 atoms): 572 to 1,459 s each on 16 vCPUs (AMD EPYC, Intel Xeon).", "r²SCAN relaxation of the stack in our DFT code, 10 runs (256 atoms): 349 to 1,620 s each on 16 vCPUs (AMD EPYC)."]}